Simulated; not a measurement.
{"formula": "RbTi3NbO9", "space_group": "Pmn2_1", "property": "spin–orbit splittings at the band edges", "method": {"name": "r²SCAN with spin–orbit coupling", "program": "dft", "known_error": "In our tests on 11 semiconductors with no atom heavier than tellurium, r²SCAN's split-off energies were typically 5% under the measured ones (in Carrier and Wei, arXiv:cond-mat/0403409), while its gaps are usually too narrow, and its spin splittings have had only one test against measurement (Sakano et al., arXiv:1205.3005)."}, "notes": ["The bands, and so the gap, were made self-consistent with spin–orbit coupling, with no atom moved.", "Coordinates of k are in the reciprocal axes of the conventional cell.", "The remaining notes are on the crystal's structure and ground state.", "The gap in r²SCAN is typically 20 to 30% too narrow, by our tests."], "structure": {"cell": {"a": 3.801, "b": 6.398, "c": 14.993}, "sites": [["Rb", "2a", 0, 0.2164, 0], ["Ti", "2a", 0, 0.2363, 0.3747], ["Ti", "2a", 0, 0.6865, 0.2976], ["Ti", "2a", 0, 0.6972, 0.7156], ["Nb", "2a", 0, 0.2445, 0.6214], ["O", "2a", 0, 0.1746, 0.5008], ["O", "2a", 0, 0.3429, 0.2428], ["O", "2a", 0, 0.3519, 0.7627], ["O", "2a", 0, 0.5296, 0.3981], ["O", "2a", 0, 0.5419, 0.6077], ["O", "2a", 0, 0.7637, 0.8477], ["O", "2a", 0, 0.7568, 0.1544], ["O", "2a", 0, 0.9372, 0.3457], ["O", "2a", 0, 0.9452, 0.6631]], "relaxed_in": "r²SCAN", "starting_structure": "a calculated one from the Materials Project"}, "values": {"r²SCAN_gap_without_the_coupling_eV": 3.0, "r²SCAN_gap_with_the_coupling_eV": 3.0, "valence_top_at": "near k = (0.49, 0.5, 0.06)", "conduction_bottom_at": "Γ", "valence_spin_splitting_meV": 0, "conduction_spin_splitting_meV": 0, "conduction_spin_splitting_coefficient_α_eV_Å": "under 0.05"}, "ground_state": {"method": "r²SCAN", "program": "dft", "energy_above_hull_meV_per_atom": 0, "magnetic_order": "none"}, "notes_on_the_results": {"notes": ["Without the coupling, neither edge is a threefold level that lies clear of the other bands, so no split-off energy is given.", "Spins at the valence edge: the band's two branches lie within 1 meV of each other. At the zone-boundary point k = (0.5, 0.5, 0) the level is fourfold, or nearly, so no one linear coefficient describes it.", "Spins at the conduction edge: the band's two branches lie within 1 meV of each other. Near Γ they have no splitting that is linear in k, or one with a coefficient under 0.05 eV Å. The fit gives about 0.019, which is too small to be resolved here."]}, "run_times": {"this_property": ["r²SCAN+SOC single point with band energies (28 atoms, 24 k-points, with a search for the band edges over many further k-points): 2.9 min on 16 vCPUs (Intel Xeon)."]}}